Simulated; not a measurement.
{"formula": "RbK(O2)3", "space_group": "C2/m", "property": "refractive index and optical absorption", "method": {"name": "r²SCAN by independent particles, moved to HSE06's gap, without excitons, local fields, phonons or spin–orbit coupling", "program": "dft", "known_error": "We have no test on magnets, and in our tests on 54 other crystals with direct gaps over 1.2 eV, it missed the refractive index measured below the gap by 3% on average."}, "notes": ["The onsets share the error of HSE06's gap. We have no test on such magnets, and in our tests on 44 magnetic insulators of 3d metals HSE06 missed the measured gap by 0.7 eV on average.", "The remaining notes are on the crystal's structure and ground state.", "Where the moments lie on non-metals, the gap in r²SCAN can be far narrower than a hybrid functional's.", "r²SCAN can choose the wrong magnetic order, or give one to a crystal that really has none."], "caution": "Some of these results are doubtful; see the notes after them.", "structure": {"cell": {"a": 7.988, "b": 5.49, "c": 6.55, "beta": 94.47}, "sites": [["Rb", "2a", 0, 0, 0], ["K", "2d", 0, 0.5, 0.5], ["O", "4i", 0.1571, 0, 0.4127], ["O", "4i", 0.1649, 0, 0.6071], ["O", "4i", 0.4565, 0, 0.0814]], "relaxed_in": "r²SCAN", "starting_structure": "a calculated one from the Alexandria database"}, "values": {"refractive_index_at_long_wavelengths": 2.05, "electronic_permittivity": 4.21, "refractive_index_at_589_nm": 1.38, "refractive_index_at_589_nm_by_polarisation": {"along c": 0.32, "along b": 0.82, "perpendicular to the bc plane": 2.99}, "birefringence_at_long_wavelengths": 0.24, "birefringence_at_589_nm": 2.67, "abbe_number": null, "onset_of_direct_absorption_at_1_per_μm_eV": 1.4, "onset_above_band_gap_eV": 0.03, "onset_of_direct_absorption_at_10_per_μm_eV": 1.4, "direct_absorption_at_589_nm_per_μm": 8.9, "efficiency_of_an_ideal_solar_cell_0.5_μm_thick_by_direct_absorption_percent": 31.8}, "ground_state": {"method": "r²SCAN", "program": "dft", "energy_above_hull_meV_per_atom": 0, "magnetic_order": "antiferromagnetic"}, "notes_on_the_results": {"notes": ["Every transition is moved up by 1.12 eV, which makes the least direct gap 1.40 eV, as in HSE06. The band gap in HSE06 is 1.37 eV, and without phonons nothing is absorbed between the two.", "The transition across r²SCAN's least direct gap is weak: its Kane energy 2|p|²/m is 0.10 eV, as a mean over polarisations. No transition at that point up to 3.0 eV higher has a mean Kane energy of 1 eV. But absorption is strong just above that gap, so the transition across the least direct gap doesn't describe the edge.", "Some polarisation reaches 1 per μm at 1.40 eV, and at 1.76 eV all of them do, a spread of 0.36 eV. The first polarisation lies along b and the last nearly perpendicular to the bc plane, 90° apart.", "Up to 8 eV, the mean ε₂, smoothed by 0.1 eV, has 5 peaks, of which the lowest in energy and the most prominent are 7.7 at 1.5 eV, 7.8 at 2.5 eV, 2.2 at 7.1 eV and 3.7 at 7.7 eV.", "Light of 589 nm lies above the direct gap, so the index there is the real part of a complex one, which we haven't tested and which can change fast with the wavelength. The mean index rises by 0.5431 from 656 to 486 nm, for an Abbe number of 0.7, which doesn't count, since the crystal absorbs at or near those wavelengths.", "The mean indices, the absorption, its onsets and the efficiency are from n and k averaged over the three principal polarisations, whose permittivities are the eigenvalues of the complex tensor. The electronic permittivity is the mean of those eigenvalues in the static limit, and so needn't be the mean index squared. At 589 nm the three polarisations have indices of 0.34, 0.82 and 2.98, and coefficients 4πk/λ of 10, 9.8 and 6.9 per μm. The principal polarisations aren't all linear here, so their indices differ from those of linear ones, which give the birefringence. The onsets that are given for single polarisations are for linear ones, which needn't be these. Where the polarisations differ much, a real film or powder can be far from their mean, depending on its grains' size and orientation. Strong transitions at lower photon energies push at least one polarisation's ε₁ near or below zero there. Local fields and those transitions' lifetimes would move and weaken that resonance, so the values at this wavelength are only rough.", "Sunlight (AM1.5G) offers 34.0 mA/cm² above the band gap of 1.37 eV, of which a film 500 nm thick on a mirror, with no reflection at its front, absorbs 32.2. With only the radiative loss of a perfect absorber with that gap, a film's efficiency would be 31.8%. That is as uncertain as the absorption near the edge.", "At photon energies where a polarisation has a negative ε₁ and an ε₂ under 0.05, it reflects light and hardly absorbs it, so its k counts as zero in the absorption, the onsets and the efficiency.", "The shift exceeds the gap that it corrects, so the strength of the absorption near the edge is uncertain. Where that absorption is strong, the index is uncertain too, even at long wavelengths. In a magnet one shift for all transitions is crude, and those within an ion's own shell, which colour many such crystals, are missing. Local fields, which are strong in a molecule or a molecular ion, would lower the index most along its bonds, and can halve the birefringence."]}, "run_times": {"this_property": ["HSE06 single point with band energies (16 atoms, 24 k-points, bands at 5 k-points, spin-polarised): 11 s on 16 vCPUs (AMD EPYC).", "r²SCAN single point with independent-particle optics (16 atoms, 144 k-points, 72-point k-mesh for the optics, 111 bands, k·p interpolation between the k-points, spin-polarised): 33 s on 16 vCPUs (Intel Xeon).", "r²SCAN single point with independent-particle optics (16 atoms, 144 k-points, 1 k-point for the optics, 20 empty bands, spin-polarised): 29 s on 16 vCPUs (Intel Xeon).", "Together these used 19 vCPU-minutes."]}}